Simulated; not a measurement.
{"formula": "PbBr2", "space_group": "Pnma", "property": "electronic permittivity and Born charges", "method": {"name": "HSE06 perturbation theory, with the ions held, on the structure from r²SCAN+rVV10", "program": "dft", "known_error": "In our tests of HSE06 on 19 crystals without moments, the electronic permittivity was typically 2% from the measured one, and at worst 35% too low."}, "notes": ["The indices and the reflectance, at normal incidence, hold well below the gap and above the vibrations, and the polarisability is by Clausius and Mossotti's relation. A single permittivity is a mean over directions, and the single index and the reflectance follow from the mean electronic permittivity. The principal indices are listed lowest first, and the birefringence is their spread.", "Tensors have x along a and y in the plane of a and b, and a Born tensor is that of the atom at its site's listed position, with a row for each direction of the field. An element's sites are numbered in the structure's order.", "The structure's stability wasn't tested in HSE06.", "The values leave out spin–orbit coupling.", "The remaining notes are on the crystal's structure and ground state.", "Without spin–orbit coupling, the gap in r²SCAN+rVV10 of a halide of Tl or Pb is typically about 10% too narrow.", "With spin–orbit coupling a gap in r²SCAN+rVV10 is usually too narrow, so it needn't be nearer the real one than the gap without."], "values": {"electronic_permittivity": 5.41, "refractive_index": 2.33, "principal_refractive_indices": [2.277, 2.321, 2.378], "birefringence": 0.101, "reflectance_below_the_gap": 0.159, "electronic_polarisability_Å3_per_formula_unit": 12.9, "electronic_permittivity_tensor": [[5.39, 0, 0], [0, 5.66, 0], [0, 0, 5.19]], "born_charges_e": [{"site": "Pb", "mean": 3.69, "tensor": [[3.68, 0, 0.01], [0, 3.99, 0], [-0.05, 0, 3.4]]}, {"site": "Br1", "mean": -1.8, "tensor": [[-1.94, 0, -0.33], [0, -1.91, 0], [-0.12, 0, -1.56]]}, {"site": "Br2", "mean": -1.89, "tensor": [[-1.74, 0, -0.41], [0, -2.08, 0], [-0.13, 0, -1.84]]}]}, "measured": ["Measured: refractive index 2.53 (white light)."], "structure": {"cell": {"a": 8.004, "b": 4.725, "c": 9.58}, "sites": [["Pb", "4c", 0.2344, 0.25, 0.0895], ["Br", "4c", 0.0172, 0.25, 0.8384], ["Br", "4c", 0.1419, 0.25, 0.4206]], "relaxed_in": "r²SCAN+rVV10", "starting_structure": "a measured one from the Crystallography Open Database"}, "ground_state": {"method": "r²SCAN+rVV10", "program": "dft", "energy_above_hull_meV_per_atom": 0, "magnetic_order": "none"}, "run_times": {"this_property": ["HSE06 single point (12 atoms, 12 k-points): 14 s on 16 vCPUs (AMD EPYC).", "HSE06 DFPT permittivity and Born charges with their ground state (12 atoms, 12 k-points, further k-points of its own for the field's response): 64 s on 16 vCPUs (AMD EPYC).", "Together these used 21 vCPU-minutes."]}}